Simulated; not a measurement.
{"formula": "AgRh(SO4)2", "space_group": "C2/m", "property": "Seebeck coefficient against doping and temperature", "of": {"carriers": "holes"}, "method": {"name": "Boltzmann equation at a constant relaxation time, on HSE06's bands with spin–orbit coupling, as our own script fitted them to its levels and r²SCAN's", "program": "The DFT code and BoltzTraP2 26.3.1", "known_error": "In our only tests with gaps over 1 eV in r²SCAN, on three oxides and TiCoSb, whose gaps reach 2.2 eV, it fell short of all 14 measured coefficients, typically by a third."}, "notes": ["BoltzTraP2 interpolated the bands from 543 k-points that symmetry leaves distinct, and misses further points near the edges by about 1 meV.", "Each mass is that of one parabolic band with as many holes and the same conductivity or Seebeck coefficient.", "While one sign of carrier conducts, the coefficient depends on how the relaxation time changes with energy, and not on its length. The second set of values has scattering in proportion to the density of states, which in doped crystals missed measurements by more, nearly always falling short, and sometimes had the wrong sign.", "Doping only moves the Fermi level in the static crystal's bands, which is crude at 10²¹ per cm³. Phonon drag and polarons are left out, and whether the crystal can be so doped or so heated isn't calculated.", "The remaining notes are on the crystal's structure and ground state.", "r²SCAN puts Cu's and Ag's filled d levels too high, so such a compound's gap is typically 0.8 to 1.5 eV too narrow, and can close."], "caution": "Some of these results are doubtful; see the notes after them.", "structure": {"cell": {"a": 7.941, "b": 5.17, "c": 7.276, "beta": 93.01}, "sites": [["Ag", "2a", 0, 0, 0], ["Rh", "2c", 0, 0, 0.5], ["S", "4i", 0.3664, 0, 0.7134], ["O", "4i", 0.2534, 0, 0.5452], ["O", "4i", 0.2878, 0, 0.8874], ["O", "8j", 0.0211, 0.2646, 0.2943]], "relaxed_in": "r²SCAN", "starting_structure": "a calculated one from the Materials Project"}, "values": {"net_doping_per_cm3": [1e+18, 1e+19, 1e+20, 1e+21], "seebeck_coefficient_microvolt_per_K": {"300 K": [688, 490, 292, 103], "600 K": [751, 553, 355, 160], "900 K": [786, 588, 390, 192]}, "seebeck_coefficient_with_scattering_by_density_of_states_microvolt_per_K": {"300 K": [662, 464, 269, 86], "600 K": [726, 528, 330, 134], "900 K": [758, 560, 361, 162]}, "seebeck_coefficient_by_axis_microvolt_per_K": {"best conducting": {"300 K": [691, 493, 295, 104], "600 K": [750, 551, 353, 156], "900 K": [782, 583, 385, 186]}, "second": {"300 K": [687, 488, 291, 102], "600 K": [752, 554, 356, 162], "900 K": [787, 589, 390, 193]}, "third": {"300 K": [656, 458, 261, 90], "600 K": [770, 572, 376, 208], "900 K": [863, 665, 468, 285]}}, "conductivity_over_relaxation_time_1e18_per_ohm_m_s": {"300 K": [0.012, 0.12, 1.1, 10], "600 K": [0.0099, 0.099, 0.98, 9.1], "900 K": [0.0081, 0.081, 0.8, 7.4]}, "conductivity_over_relaxation_time_by_axis_1e18_per_ohm_m_s": {"best conducting": {"300 K": [0.019, 0.19, 1.9, 18], "600 K": [0.016, 0.16, 1.6, 15], "900 K": [0.013, 0.13, 1.3, 12]}, "second": {"300 K": [0.015, 0.15, 1.5, 13], "600 K": [0.013, 0.13, 1.3, 12], "900 K": [0.01, 0.1, 1.0, 9.6]}, "third": {"300 K": [0.00091, 0.0091, 0.087, 0.62], "600 K": [0.0007, 0.007, 0.069, 0.63], "900 K": [0.00072, 0.0072, 0.072, 0.72]}}, "fermi_level_below_the_valence_band_top_eV": {"300 K": [-0.15, -0.09, -0.03, 0.06], "600 K": [-0.35, -0.23, -0.1, 0.04], "900 K": [-0.56, -0.39, -0.2, -0.01]}, "conductivity_mass_in_electron_masses": {"300 K": [2.4, 2.4, 2.5, 2.7], "600 K": [2.8, 2.8, 2.9, 3.1], "900 K": [3.5, 3.5, 3.5, 3.8]}, "seebeck_mass_in_electron_masses": {"300 K": [4.5, 4.5, 4.4, 3.7], "600 K": [3.7, 3.7, 3.6, 3.3], "900 K": [3.2, 3.2, 3.2, 3.0]}, "highest_power_factor_over_relaxation_time_1e10_W_per_m_K2_s": {"300 K": 14, "600 K": 23, "900 K": 27}, "doping_at_that_power_factor_per_cm3": {"300 K": 4e+20, "600 K": 8e+20, "900 K": 1e+21}, "seebeck_coefficient_at_that_power_factor_microvolt_per_K": {"300 K": 172, "600 K": 178, "900 K": 192}, "gap_of_these_bands_eV": 3.07}, "ground_state": {"method": "r²SCAN", "program": "dft", "energy_above_hull_meV_per_atom": 0, "magnetic_order": "none"}, "notes_on_the_results": {"notes": ["The bands are r²SCAN's, corrected by a fit to HSE06's own levels at 46 k-points. Near the edges the fit misses a point that is left out of it by about 8 meV, on average.", "The bands have a gap of 3.07 eV, against a gap of 1.59 eV in r²SCAN with spin–orbit coupling.", "Within 0.3 eV of their top, the valence bands have maxima at a point near k = (0.01, 0.54, 0) (2 valleys), at the zone-boundary point k = (1, 0, 0) (one valley, 0.23 eV lower) and at Γ (one valley, 0.29 eV lower). Here k is in the reciprocal axes of the conventional cell. Valleys with a barrier of under 15 meV between them count as one.", "The values without an axis are for grains of all orientations side by side. In so low a symmetry the axes are the conductivity's principal ones, which are found anew at each doping and temperature. It can conduct under 5% as well along the third as it does at best, so the coefficient there is of little use.", "The highest power factor is sought among the dopings of 10¹⁷ to 10²¹ per cm³ that give the coefficient the carriers' own sign, and leave the Fermi level within 0.5 eV of the gap. At 900 K it is still rising at one of those limits."]}, "run_times": {"this_property": ["r²SCAN+SOC single point with band energies, 8 runs (12 atoms, 64 k-points): from 8 s (bands at 12 k-points) to 29 s (bands at 148 k-points) on 16 vCPUs (AMD EPYC), summing to 2.4 min.", "Gaussian-process model of a hybrid's correction to the bands, 3 runs: 1 to 3 s each on 4 vCPUs (Intel Xeon), summing to 6 s.", "HSE06+SOC single point with band energies, 2 runs (12 atoms, 30 k-points, light settings): 44 s (bands at 15 k-points) and 72 s (bands at 19 k-points) on 16 vCPUs (AMD EPYC).", "BoltzTraP2, band interpolation and Boltzmann transport (12 atoms, 8 bands, 543 irreducible k-points): 7 s on 4 vCPUs (Intel Xeon).", "BoltzTraP2, band interpolation and search for valleys (12 atoms, 8 bands, 543 irreducible k-points): 4 s on 4 vCPUs (Intel Xeon).", "Together these used 70 vCPU-minutes."]}}